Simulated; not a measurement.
{"material": "amorphous Ge₃₄Se₅₁Te₁₅", "family": "infrared chalcogenide glasses", "design": {"base": "Se", "second": "Te", "second_percent": 15, "third": "Ge", "third_percent": 34, "fourth": null, "fourth_percent": 0}, "nominal_atomic_percent": {"Ge": 34.0, "Se": 51.0, "Te": 15.0}, "method": "A learned potential (a NEP) cooled 6 melts of about 100 atoms (starting temperature 1200 K) at 0.7 K/ps, under 0.3 GPa, and another, PET-MAD, annealed them. r²SCAN+rVV10 then relaxed each glass's atoms and volume at 0 K. The melts were cooled under a load, which was chosen to bring six trial glasses near their measured densities. So fast a quench leaves more disorder than a real glass has, and the composition may really crystallise or unmix. VASP then calculated the cells in r²SCAN+rVV10 at one k-point, without spin. A cell counts as relaxed if no force is over 0.15 eV/Å. A learned potential proposes how the ions follow a strain or a field, and directions in which it slides are pinned. That can leave one cell's modulus a fifth too high. The moduli are Voigt's averages, an upper bound. Neighbours are counted within 0.4 Å of the sum of their covalent radii but not across four-membered rings, and their means are over the atoms. The mean bond length averages each kind of bond's median. The formation energy is from the elements' crystals and molecules, whose runs had their own cutoff and k-meshes, with no correction. The electrons' responses are plain r²SCAN's. The spectrum is of independent electrons on a finer mesh, with the empty bands raised by HSE06's shift. Tauc's line is fitted where α is 100,000 to 400,000 per cm. The index is at 1550 nm, from that spectrum alone. The index leaves out the defects' absorption, below the Tauc gap or under 0.25 eV in r²SCAN. A nearly gapless cell's index can be a fifth from the others'.", "check_against_measurements": {"summary": "Against measurements on chalcogenide films and glasses, this method's mean error, and its root-mean-square error in a change, were: density 3% low and 4% (32 cases, and 1 with no value); Young's modulus 14% low and 20% (32 cases); index 7% high and 11% (18 cases); dielectric constant κ 4% high and 24% (8 cases, and 2 with no value); Tauc gap 22% low and 29% (27 cases). Over amorphous materials of all sorts, they were 1% high and 2% for 50 bond lengths, and 1% high and 13% for 53 coordination numbers. Between like materials the Tauc gap did no better than predicting no change. There were too few cases to judge dielectric constant κ. No formation energy or thermal conductivity was compared.", "properties": {"density": {"bar": "met", "least_change_taken_as_resolved": "10%"}, "Young's modulus": {"bar": "missed, with an error in a change of 20%, against a bar of 13% and 44% for predicting no change", "least_change_taken_as_resolved": "22%"}, "refractive index": {"bar": "missed, with an error in a change of 11%, against a bar of 3.5% and 22% for predicting no change", "least_change_taken_as_resolved": "13%"}, "mean bond length": {"bar": "missed, with an error in a change of 2.7% among films, against a bar of 2% and 22% for predicting no change", "least_change_taken_as_resolved": "4%"}, "mean coordination number": {"bar": "missed, with an error in a change of 13% (15% among films), against a bar of 10% and 69% for predicting no change", "least_change_taken_as_resolved": "17%"}}, "failed": {"Tauc gap, between like materials": "an error in a change of 29%, against a bar of 9% and 24% for predicting no change"}}, "remarks": ["Tauc's line is fitted to the cells' mean r²SCAN spectrum of independent electrons, raised by that much, where α is 100,000 to 400,000 cm⁻¹."], "density_g_per_cm3": {"mean": 4.553, "standard_error": 0.022, "cells": 6}, "youngs_modulus_gpa": {"mean": 18.985, "standard_error": 0.485, "cells": 6}, "refractive_index": {"mean": 2.934, "standard_error": 0.033, "cells": 4}, "static_dielectric_constant": {"mean": 13.399, "standard_error": 0.88, "cells": 4}, "tauc_gap_ev": {"mean": 0.964, "standard_error": 0.041, "cells": 4}, "mean_coordination": {"mean": 2.683, "standard_error": 0.011, "cells": 6}, "mean_bond_length_angstrom": {"mean": 2.449, "standard_error": 0.001, "cells": 6}, "formation_energy_ev_per_atom": {"mean": -0.138, "standard_error": 0.002, "cells": 6}, "reuss_lower_bound_on_youngs_modulus_gpa": 16.819, "neighbours": {"Ge": {"Ge": {"number": 0.118, "median_distance_angstrom": 2.514}, "Se": {"number": 3.02, "median_distance_angstrom": 2.391}, "Te": {"number": 0.652, "median_distance_angstrom": 2.627}}, "Se": {"Ge": {"number": 2.013, "median_distance_angstrom": 2.391}, "Te": {"number": 0.056, "median_distance_angstrom": 2.548}}, "Te": {"Ge": {"number": 1.478, "median_distance_angstrom": 2.627}, "Se": {"number": 0.189, "median_distance_angstrom": 2.548}, "Te": {"number": 0.6, "median_distance_angstrom": 2.802}}}, "spectrum": {"note": "Near and below the gap it includes the defect states that so fast a quench leaves.", "photon_energy_ev": [0.5, 1.0, 1.5, 2.0, 2.5, 3.0, 3.5, 4.0], "epsilon_2": [0.0, 0.045, 1.711, 3.91, 5.518, 6.416, 6.784, 7.254]}, "notes_on_the_results": {"remarks": ["HSE06's highest filled and lowest empty levels at Γ, which may be a defect's, lie 1.07, 1.15, 1.11, 1.15 eV apart in the cells. It puts the six levels on each side of the gap 0.44 eV further apart, on average, than r²SCAN does.", "The cells' own indices are 3.002, 2.955, 2.933, 2.844, and those cells' mean density is 4.565 g/cm³."]}, "run_times": ["melt and quench on a learned NEP in LAMMPS, and an anneal on PET-MAD-S 1.6, 6 runs (100 atoms): 1,192 to 1,267 s each on 4 vCPUs (Intel Xeon).", "r²SCAN+rVV10 relaxation in VASP, 6 runs (100 atoms): 483 to 1,555 s each on 16 vCPUs (AMD EPYC, Intel Xeon).", "r²SCAN response to a field in VASP, 4 runs (100 atoms): 2,566 to 3,490 s each on 16 vCPUs (AMD EPYC, Intel Xeon).", "r²SCAN+rVV10 force constants in VASP, 4 runs (100 atoms): 576 to 711 s each on 16 vCPUs (AMD EPYC, Intel Xeon).", "r²SCAN+rVV10 elastic constants in VASP, 6 runs (100 atoms): 810 to 1,229 s each on 16 vCPUs (AMD EPYC, Intel Xeon).", "HSE06 levels in VASP, 4 runs (100 atoms): 172 to 331 s each on 16 vCPUs (AMD EPYC, Intel Xeon).", "r²SCAN optical spectrum in VASP, 4 runs (100 atoms): 353 to 1,129 s each on 16 vCPUs (AMD EPYC, Intel Xeon)."]}